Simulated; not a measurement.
{"material": "amorphous SmTaO₄ on 4H-SiC", "family": "amorphous insulators on GaN and silicon carbide", "design": {"channel": "4H-SiC", "host": "Ta", "guest": "Sm", "share": 0.5, "nitrogen": 0}, "what": "one periodic stack of amorphous SmTaO₄ and 4H-SiC(0001), with two interfaces", "formula": "Sm15Ta15C120H24O72Si120", "method": "Quenched from the melt with the learned potential PET-MAD, and partly relaxed in r²SCAN (our DFT code) with the channel's inner planes held. The barriers use this stack's line-up, HSE06 edges for the channel, and dielectric-dependent PBE0 edges for the vibrating glass. The channel is two mirrored halves, whose backs are capped with hydrogen and face each other across a gap.", "check_against_measurements": {"summary": "Barriers for holes were compared with 18 photoemission values from three groups, mostly of simple oxides on GaN. A change of insulator within one group's values was 0.63 eV off, against 1.03 eV for predicting no change, but among the metal oxides alone it was hardly better than predicting no change. Barriers for electrons failed the same check (1.6 eV off, no better than no change), and oxynitrides, the interface's own dipole and the other properties are unchecked.", "properties": {"barrier for holes": {"bar": "missed, with an error in a change of 0.63 eV, where 0.5 was allowed and predicting no change gives 1.03", "least_change_taken_as_resolved": "0.65 eV"}}, "failed": {"barrier for electrons": "an error in a change of 1.63 eV, against a bar of 0.50 and 1.60 for predicting no change"}}, "known_limit": "Against 12 measured cases on GaN and SiC, ten of this method's conduction edges were within about 0.8 eV, as often high as low. MgO's was about 3 eV too low, and that of an oxide of Al and Ti 1.5 eV too high. So a change in the barrier for electrons between insulators was no better than predicting none. Where our DFT code holds a lanthanide's 4f shell in the core, it uses pslibrary's PAW files with an added f projector. That projector was set by agreement with VASP, so a repeat in VASP isn't wholly independent.", "caveats": ["The learned potential treated Sm as Y. DFT has Sm with its 4f shell in the core, so the edges leave out any 4f levels.", "By our own rule, a cell is partly crystallised if its cations' strongest Bragg peak is over half a perfect crystal's. Glassy ones have 0.15 to 0.4 of it, and some lie between.", "The hybrid's gaps of these glasses can miss those of real films by about 2 eV either way. Silica's is 9.9 eV against a measured 8.9 (Afanas'ev and Stesmans, 2000), and MgO's barriers on GaN are 2.3 eV for holes and 0.1 for electrons, against a measured 1.2 and 2.8 (Supardan and colleagues, 2019)."], "quench_ps": 13.8, "partly_crystallised": false, "strongest_bragg_peak_of_the_cations": 0.334, "barriers_ev": {"electrons": -0.244, "holes": 2.859}, "r2scan_gap_at_one_k_point_ev": 2.211, "largest_force_left_ev_angstrom": 0.353, "structure_from_learned_potential": {"lattice_angstrom": [[9.228, 5.328, 0.0], [-9.228, 5.328, 0.0], [0.0, 0.0, 44.832]], "sites_fractional": [["Si", 0.9983, 0.4989, 0.6119], ["Si", 0.1673, 0.8284, 0.6122], ["Si", 0.0005, 0.0018, 0.612], ["Si", 0.1618, 0.3319, 0.6121], ["Si", 0.3399, 0.6677, 0.6114], ["Si", 0.3306, 0.1626, 0.6117], ["Si", 0.494, 0.4938, 0.6127], ["Si", 0.6705, 0.8424, 0.6127], ["Si", 0.4991, 0.0006, 0.6107], ["Si", 0.6681, 0.3382, 0.6092], ["Si", 0.8351, 0.6704, 0.6137], ["Si", 0.8309, 0.1679, 0.6108], ["C", 0.1688, 0.6643, 0.5976], ["C", 0.3319, 0.997, 0.5976], ["C", 0.1659, 0.1669, 0.5975], ["C", 0.3318, 0.4974, 0.5976], ["C", 0.5033, 0.8369, 0.5975], ["C", 0.4983, 0.3319, 0.5973], ["C", 0.6646, 0.6676, 0.6], ["C", 0.8351, 0.0031, 0.5974], ["C", 0.6653, 0.1683, 0.5967], ["C", 0.8346, 0.505, 0.5975], ["C", 0.0011, 0.834, 0.5984], ["C", 0.9971, 0.3326, 0.5973], ["Si", 0.167, 0.6661, 0.5555], ["Si", 0.3327, 0.9992, 0.5553], ["Si", 0.1663, 0.1667, 0.5555], ["Si", 0.3329, 0.4992, 0.5555], ["Si", 0.5006, 0.8339, 0.5553], ["Si", 0.4993, 0.3333, 0.5552], ["Si", 0.6662, 0.6668, 0.5563], ["Si", 0.8338, 0.0005, 0.5553], ["Si", 0.6664, 0.1668, 0.5548], ["Si", 0.8339, 0.5017, 0.5553], ["Si", 0.0001, 0.8333, 0.5558], ["Si", 0.9997, 0.3332, 0.5553], ["C", 0.1667, 0.5, 0.5412], ["C", 0.3333, 0.8333, 0.5412], ["C", 0.1667, 1.0, 0.5412], ["C", 0.3333, 0.3333, 0.5412], ["C", 0.5, 0.6667, 0.5412], ["C", 0.5, 0.1667, 0.5412], ["C", 0.6667, 0.5, 0.5412], ["C", 0.8333, 0.8333, 0.5412], ["C", 0.6667, 1.0, 0.5412], ["C", 0.8333, 0.3333, 0.5412], ["C", 0.0, 0.6667, 0.5412], ["C", 0.0, 0.1667, 0.5412], ["Si", 0.1667, 0.5, 0.4989], ["Si", 0.3333, 0.8333, 0.4989], ["Si", 0.1667, 1.0, 0.4989], ["Si", 0.3333, 0.3333, 0.4989], ["Si", 0.5, 0.6667, 0.4989], ["Si", 0.5, 0.1667, 0.4989], ["Si", 0.6667, 0.5, 0.4989], ["Si", 0.8333, 0.8333, 0.4989], ["Si", 0.6667, 1.0, 0.4989], ["Si", 0.8333, 0.3333, 0.4989], ["Si", 0.0, 0.6667, 0.4989], ["Si", 0.0, 0.1667, 0.4989], ["C", 0.1667, 0.6667, 0.4849], ["C", 0.3333, 0.0, 0.4849], ["C", 0.1667, 0.1667, 0.4849], ["C", 0.3333, 0.5, 0.4849], ["C", 0.5, 0.8333, 0.4849], ["C", 0.5, 0.3333, 0.4849], ["C", 0.6667, 0.6667, 0.4849], ["C", 0.8333, 0.0, 0.4849], ["C", 0.6667, 0.1667, 0.4849], ["C", 0.8333, 0.5, 0.4849], ["C", 0.0, 0.8333, 0.4849], ["C", 0.0, 0.3333, 0.4849], ["Si", 0.1667, 0.6667, 0.4428], ["Si", 0.3333, 0.0, 0.4428], ["Si", 0.1667, 0.1667, 0.4428], ["Si", 0.3333, 0.5, 0.4428], ["Si", 0.5, 0.8333, 0.4428], ["Si", 0.5, 0.3333, 0.4428], ["Si", 0.6667, 0.6667, 0.4428], ["Si", 0.8333, 0.0, 0.4428], ["Si", 0.6667, 0.1667, 0.4428], ["Si", 0.8333, 0.5, 0.4428], ["Si", 0.0, 0.8333, 0.4428], ["Si", 0.0, 0.3333, 0.4428], ["C", 1.0, 0.5, 0.4289], ["C", 0.1667, 0.8333, 0.4289], ["C", 0.0, 0.0, 0.4289], ["C", 0.1667, 0.3333, 0.4289], ["C", 0.3333, 0.6667, 0.4289], ["C", 0.3333, 0.1667, 0.4289], ["C", 0.5, 0.5, 0.4289], ["C", 0.6667, 0.8333, 0.4289], ["C", 0.5, 1.0, 0.4289], ["C", 0.6667, 0.3333, 0.4289], ["C", 0.8333, 0.6667, 0.4289], ["C", 0.8333, 0.1667, 0.4289], ["Si", 1.0, 0.5, 0.3866], ["Si", 0.1667, 0.8333, 0.3866], ["Si", 0.0, 0.0, 0.3866], ["Si", 0.1667, 0.3333, 0.3866], ["Si", 0.3333, 0.6667, 0.3866], ["Si", 0.3333, 0.1667, 0.3866], ["Si", 0.5, 0.5, 0.3866], ["Si", 0.6667, 0.8333, 0.3866], ["Si", 0.5, 1.0, 0.3866], ["Si", 0.6667, 0.3333, 0.3866], ["Si", 0.8333, 0.6667, 0.3866], ["Si", 0.8333, 0.1667, 0.3866], ["C", 0.1667, 0.6667, 0.3725], ["C", 0.3333, 0.0, 0.3725], ["C", 0.1667, 0.1667, 0.3725], ["C", 0.3333, 0.5, 0.3725], ["C", 0.5, 0.8333, 0.3725], ["C", 0.5, 0.3333, 0.3725], ["C", 0.6667, 0.6667, 0.3725], ["C", 0.8333, 0.0, 0.3725], ["C", 0.6667, 0.1667, 0.3725], ["C", 0.8333, 0.5, 0.3725], ["C", 0.0, 0.8333, 0.3725], ["C", 0.0, 0.3333, 0.3725], ["H", 0.1667, 0.6667, 0.3487], ["H", 0.3333, 0.0, 0.3487], ["H", 0.1667, 0.1667, 0.3487], ["H", 0.3333, 0.5, 0.3487], ["H", 0.5, 0.8333, 0.3487], ["H", 0.5, 0.3333, 0.3487], ["H", 0.6667, 0.6667, 0.3487], ["H", 0.8333, 0.0, 0.3487], ["H", 0.6667, 0.1667, 0.3487], ["H", 0.8333, 0.5, 0.3487], ["H", 0.0, 0.8333, 0.3487], ["H", 0.0, 0.3333, 0.3487], ["Si", 0.0013, 0.5033, 0.999], ["Si", 0.1629, 0.8331, 0.9988], ["Si", 0.0014, 0.0021, 0.9999], ["Si", 0.1676, 0.3346, 0.9985], ["Si", 0.3321, 0.6686, 0.999], ["Si", 0.3374, 0.1678, 0.9987], ["Si", 0.4987, 0.5025, 0.0006], ["Si", 0.6661, 0.834, 0.9999], ["Si", 0.5002, 0.0002, 0.0016], ["Si", 0.6636, 0.3331, 0.0006], ["Si", 0.8295, 0.6659, 0.9996], ["Si", 0.8346, 0.168, 0.0005], ["C", 0.1659, 0.6693, 0.0138], ["C", 0.3311, 0.9994, 0.0134], ["C", 0.1695, 0.1675, 0.0132], ["C", 0.3324, 0.5018, 0.0137], ["C", 0.5003, 0.8337, 0.014], ["C", 0.4985, 0.3345, 0.014], ["C", 0.666, 0.6678, 0.0143], ["C", 0.8339, 1.0, 0.014], ["C", 0.6666, 0.1683, 0.0146], ["C", 0.8318, 0.5001, 0.0133], ["C", 0.9973, 0.8326, 0.0134], ["C", 0.0016, 0.3362, 0.0134], ["Si", 0.1665, 0.6672, 0.0557], ["Si", 0.3323, 0.9996, 0.0559], ["Si", 0.1674, 0.1669, 0.0556], ["Si", 0.3328, 0.5003, 0.0558], ["Si", 0.5, 0.8331, 0.0561], ["Si", 0.4993, 0.3333, 0.0561], ["Si", 0.6668, 0.6671, 0.0562], ["Si", 0.8335, 0.9998, 0.0561], ["Si", 0.6669, 0.1672, 0.0564], ["Si", 0.8332, 0.5001, 0.0558], ["Si", 0.9995, 0.833, 0.0558], ["Si", 0.0007, 0.3343, 0.0556], ["C", 0.1667, 0.5, 0.0701], ["C", 0.3333, 0.8333, 0.0701], ["C", 0.1667, 1.0, 0.0701], ["C", 0.3333, 0.3333, 0.0701], ["C", 0.5, 0.6667, 0.0701], ["C", 0.5, 0.1667, 0.0701], ["C", 0.6667, 0.5, 0.0701], ["C", 0.8333, 0.8333, 0.0701], ["C", 0.6667, 1.0, 0.0701], ["C", 0.8333, 0.3333, 0.0701], ["C", 0.0, 0.6667, 0.0701], ["C", 0.0, 0.1667, 0.0701], ["Si", 0.1667, 0.5, 0.1123], ["Si", 0.3333, 0.8333, 0.1123], ["Si", 0.1667, 1.0, 0.1123], ["Si", 0.3333, 0.3333, 0.1123], ["Si", 0.5, 0.6667, 0.1123], ["Si", 0.5, 0.1667, 0.1123], ["Si", 0.6667, 0.5, 0.1123], ["Si", 0.8333, 0.8333, 0.1123], ["Si", 0.6667, 1.0, 0.1123], ["Si", 0.8333, 0.3333, 0.1123], ["Si", 0.0, 0.6667, 0.1123], ["Si", 0.0, 0.1667, 0.1123], ["C", 0.1667, 0.6667, 0.1264], ["C", 0.3333, 0.0, 0.1264], ["C", 0.1667, 0.1667, 0.1264], ["C", 0.3333, 0.5, 0.1264], ["C", 0.5, 0.8333, 0.1264], ["C", 0.5, 0.3333, 0.1264], ["C", 0.6667, 0.6667, 0.1264], ["C", 0.8333, 0.0, 0.1264], ["C", 0.6667, 0.1667, 0.1264], ["C", 0.8333, 0.5, 0.1264], ["C", 0.0, 0.8333, 0.1264], ["C", 0.0, 0.3333, 0.1264], ["Si", 0.1667, 0.6667, 0.1685], ["Si", 0.3333, 0.0, 0.1685], ["Si", 0.1667, 0.1667, 0.1685], ["Si", 0.3333, 0.5, 0.1685], ["Si", 0.5, 0.8333, 0.1685], ["Si", 0.5, 0.3333, 0.1685], ["Si", 0.6667, 0.6667, 0.1685], ["Si", 0.8333, 0.0, 0.1685], ["Si", 0.6667, 0.1667, 0.1685], ["Si", 0.8333, 0.5, 0.1685], ["Si", 0.0, 0.8333, 0.1685], ["Si", 0.0, 0.3333, 0.1685], ["C", 1.0, 0.5, 0.1824], ["C", 0.1667, 0.8333, 0.1824], ["C", 0.0, 0.0, 0.1824], ["C", 0.1667, 0.3333, 0.1824], ["C", 0.3333, 0.6667, 0.1824], ["C", 0.3333, 0.1667, 0.1824], ["C", 0.5, 0.5, 0.1824], ["C", 0.6667, 0.8333, 0.1824], ["C", 0.5, 1.0, 0.1824], ["C", 0.6667, 0.3333, 0.1824], ["C", 0.8333, 0.6667, 0.1824], ["C", 0.8333, 0.1667, 0.1824], ["Si", 1.0, 0.5, 0.2246], ["Si", 0.1667, 0.8333, 0.2246], ["Si", 0.0, 0.0, 0.2246], ["Si", 0.1667, 0.3333, 0.2246], ["Si", 0.3333, 0.6667, 0.2246], ["Si", 0.3333, 0.1667, 0.2246], ["Si", 0.5, 0.5, 0.2246], ["Si", 0.6667, 0.8333, 0.2246], ["Si", 0.5, 1.0, 0.2246], ["Si", 0.6667, 0.3333, 0.2246], ["Si", 0.8333, 0.6667, 0.2246], ["Si", 0.8333, 0.1667, 0.2246], ["C", 0.1667, 0.6667, 0.2387], ["C", 0.3333, 0.0, 0.2387], ["C", 0.1667, 0.1667, 0.2387], ["C", 0.3333, 0.5, 0.2387], ["C", 0.5, 0.8333, 0.2387], ["C", 0.5, 0.3333, 0.2387], ["C", 0.6667, 0.6667, 0.2387], ["C", 0.8333, 0.0, 0.2387], ["C", 0.6667, 0.1667, 0.2387], ["C", 0.8333, 0.5, 0.2387], ["C", 0.0, 0.8333, 0.2387], ["C", 0.0, 0.3333, 0.2387], ["H", 0.1667, 0.6667, 0.2626], ["H", 0.3333, 0.0, 0.2626], ["H", 0.1667, 0.1667, 0.2626], ["H", 0.3333, 0.5, 0.2626], ["H", 0.5, 0.8333, 0.2626], ["H", 0.5, 0.3333, 0.2626], ["H", 0.6667, 0.6667, 0.2626], ["H", 0.8333, 0.0, 0.2626], ["H", 0.6667, 0.1667, 0.2626], ["H", 0.8333, 0.5, 0.2626], ["H", 0.0, 0.8333, 0.2626], ["H", 0.0, 0.3333, 0.2626], ["O", 0.7764, 0.0495, 0.8202], ["O", 0.5107, 0.5178, 0.9641], ["O", 0.527, 0.9562, 0.9126], ["O", 0.5386, 0.5981, 0.7814], ["Ta", 0.7859, 0.5913, 0.8303], ["O", 0.4245, 0.1289, 0.9011], ["O", 0.6634, 0.8267, 0.963], ["Sm", 0.2897, 0.2885, 0.677], ["O", 0.0153, 0.8183, 0.7506], ["O", 0.3139, 0.6847, 0.7473], ["Ta", 0.4261, 0.4197, 0.7996], ["O", 0.513, 0.016, 0.6484], ["O", 0.4974, 0.8441, 0.8536], ["O", 0.1523, 0.3283, 0.6485], ["O", 0.2571, 0.8328, 0.8802], ["O", 0.8104, 0.8306, 0.9181], ["O", 0.1712, 0.7175, 0.7974], ["Sm", 0.762, 0.7079, 0.7485], ["O", 0.714, 0.2304, 0.9189], ["O", 0.5576, 0.4265, 0.8294], ["O", 0.0202, 0.5325, 0.7554], ["Ta", 0.45, 0.0395, 0.7896], ["O", 0.2599, 0.3667, 0.8912], ["O", 0.0456, 0.4725, 0.9054], ["O", 0.8173, 0.4325, 0.8405], ["O", 0.6781, 0.3402, 0.6466], ["O", 0.4844, 0.478, 0.6497], ["O", 0.6465, 0.5163, 0.9088], ["O", 0.3589, 0.1703, 0.9613], ["O", 0.2586, 0.4143, 0.7721], ["Sm", 0.6436, 0.6769, 0.6733], ["O", 0.5898, 0.1719, 0.7538], ["O", 0.8265, 0.8311, 0.7034], ["O", 0.9884, 0.3072, 0.8453], ["O", 0.1653, 0.813, 0.6486], ["Sm", 0.8388, 0.3139, 0.7442], ["O", 0.2347, 0.4691, 0.7044], ["O", 0.775, 0.8829, 0.7771], ["O", 0.7685, 0.1918, 0.7012], ["Ta", 0.354, 0.5408, 0.7371], ["Ta", 0.4641, 0.973, 0.8751], ["O", 0.4087, 0.2488, 0.7776], ["Ta", 0.5284, 0.2937, 0.7355], ["O", 0.9115, 0.1427, 0.7428], ["O", 0.984, 0.7338, 0.8426], ["O", 0.3597, 0.6739, 0.6474], ["O", 0.1463, 0.8316, 0.9616], ["O", 0.506, 0.9078, 0.7878], ["Sm", 0.1777, 0.6114, 0.6739], ["O", 0.1742, 0.3268, 0.9628], ["O", 0.5225, 0.2141, 0.6976], ["O", 0.3255, 0.4588, 0.8291], ["Sm", 0.8308, 0.4661, 0.9295], ["O", 0.0724, 0.1087, 0.7902], ["O", 0.5019, 0.0091, 0.9652], ["O", 0.8028, 0.6138, 0.7911], ["O", 0.9764, 0.174, 0.9049], ["Ta", 0.9902, 0.8459, 0.9326], ["O", 0.6152, 0.1989, 0.8087], ["Ta", 0.5299, 0.1501, 0.9359], ["O", 0.0023, 0.5179, 0.9627], ["O", 0.293, 0.9637, 0.7601], ["Sm", 0.2058, 0.2002, 0.9309], ["O", 0.3448, 0.9709, 0.8285], ["O", 0.0111, 0.0015, 0.9629], ["O", 0.3262, 0.6754, 0.9633], ["Sm", 0.1729, 0.0855, 0.7494], ["Sm", 0.889, 0.0596, 0.6857], ["O", 0.8367, 0.682, 0.6508], ["Ta", 0.6303, 0.6546, 0.9343], ["O", 0.8202, 0.6646, 0.9622], ["Sm", 0.4855, 0.5129, 0.8723], ["Ta", 0.8939, 0.0848, 0.783], ["Ta", 0.1398, 0.737, 0.7509], ["Sm", 0.1925, 0.6847, 0.9301], ["O", 0.9943, 0.4947, 0.6479], ["O", 0.9887, 0.6874, 0.914], ["O", 0.9016, 0.2829, 0.7906], ["Ta", 0.7756, 0.2363, 0.832], ["O", 0.1089, 0.0822, 0.7032], ["O", 0.5019, 0.6591, 0.9079], ["O", 0.3273, 0.1571, 0.6475], ["O", 0.8102, 0.1631, 0.6478], ["O", 0.6837, 0.8631, 0.6494], ["Sm", 0.6116, 0.8147, 0.8156], ["Ta", 0.1742, 0.7666, 0.8396], ["O", 0.9946, 0.0011, 0.6487], ["O", 0.1654, 0.5935, 0.8468], ["Ta", 0.6474, 0.182, 0.6691], ["O", 0.7045, 0.4599, 0.736], ["O", 0.1148, 0.9908, 0.909], ["Ta", 0.0736, 0.3427, 0.8839], ["O", 0.6497, 0.3272, 0.9636], ["O", 0.5446, 0.6251, 0.7207], ["O", 0.6858, 0.6882, 0.8452], ["Sm", 0.0339, 0.8557, 0.6796], ["O", 0.8304, 0.1583, 0.965], ["Sm", 0.1281, 0.4798, 0.8033], ["O", 0.6556, 0.1381, 0.8637], ["O", 0.3659, 0.3204, 0.7264], ["O", 0.1401, 0.7429, 0.7086], ["Sm", 0.7619, 0.0251, 0.9284]]}, "structure_after_r2scan": {"lattice_angstrom": [[9.228, 5.328, 0.0], [-9.228, 5.328, 0.0], [0.0, 0.0, 44.832]], "sites_fractional": [["Si", 0.9965, 0.4982, 0.6116], ["Si", 0.1676, 0.8274, 0.6122], ["Si", 0.0025, 0.0017, 0.6116], ["Si", 0.1626, 0.3344, 0.6114], ["Si", 0.3439, 0.6675, 0.611], ["Si", 0.3313, 0.1605, 0.6105], ["Si", 0.4926, 0.4898, 0.6112], ["Si", 0.6722, 0.8451, 0.6115], ["Si", 0.4981, 0.9996, 0.6098], ["Si", 0.6676, 0.337, 0.6087], ["Si", 0.8332, 0.6693, 0.6135], ["Si", 0.8313, 0.1686, 0.61], ["C", 0.1699, 0.6631, 0.5981], ["C", 0.3309, 0.9949, 0.5969], ["C", 0.167, 0.1682, 0.5974], ["C", 0.3323, 0.4973, 0.5968], ["C", 0.5038, 0.8371, 0.5968], ["C", 0.4986, 0.3297, 0.5964], ["C", 0.6633, 0.6672, 0.5998], ["C", 0.8376, 0.0046, 0.5969], ["C", 0.6649, 0.1675, 0.5962], ["C", 0.8336, 0.5044, 0.5973], ["C", 0.0011, 0.8329, 0.5984], ["C", 0.9971, 0.3332, 0.5969], ["Si", 0.1673, 0.6658, 0.5557], ["Si", 0.3325, 0.9985, 0.555], ["Si", 0.1665, 0.167, 0.5554], ["Si", 0.3328, 0.4992, 0.555], ["Si", 0.5005, 0.8339, 0.5549], ["Si", 0.4994, 0.3327, 0.5547], ["Si", 0.6659, 0.6667, 0.5561], ["Si", 0.8344, 0.0009, 0.555], ["Si", 0.6662, 0.1666, 0.5545], ["Si", 0.8338, 0.5016, 0.5552], ["Si", 0.0002, 0.833, 0.5558], ["Si", 0.9996, 0.3332, 0.5551], ["C", 0.1667, 0.5, 0.5412], ["C", 0.3333, 0.8333, 0.5412], ["C", 0.1667, 1.0, 0.5412], ["C", 0.3333, 0.3333, 0.5412], ["C", 0.5, 0.6667, 0.5412], ["C", 0.5, 0.1667, 0.5412], ["C", 0.6667, 0.5, 0.5412], ["C", 0.8333, 0.8333, 0.5412], ["C", 0.6667, 1.0, 0.5412], ["C", 0.8333, 0.3333, 0.5412], ["C", 0.0, 0.6667, 0.5412], ["C", 0.0, 0.1667, 0.5412], ["Si", 0.1667, 0.5, 0.4989], ["Si", 0.3333, 0.8333, 0.4989], ["Si", 0.1667, 1.0, 0.4989], ["Si", 0.3333, 0.3333, 0.4989], ["Si", 0.5, 0.6667, 0.4989], ["Si", 0.5, 0.1667, 0.4989], ["Si", 0.6667, 0.5, 0.4989], ["Si", 0.8333, 0.8333, 0.4989], ["Si", 0.6667, 1.0, 0.4989], ["Si", 0.8333, 0.3333, 0.4989], ["Si", 0.0, 0.6667, 0.4989], ["Si", 0.0, 0.1667, 0.4989], ["C", 0.1667, 0.6667, 0.4849], ["C", 0.3333, 0.0, 0.4849], ["C", 0.1667, 0.1667, 0.4849], ["C", 0.3333, 0.5, 0.4849], ["C", 0.5, 0.8333, 0.4849], ["C", 0.5, 0.3333, 0.4849], ["C", 0.6667, 0.6667, 0.4849], ["C", 0.8333, 0.0, 0.4849], ["C", 0.6667, 0.1667, 0.4849], ["C", 0.8333, 0.5, 0.4849], ["C", 0.0, 0.8333, 0.4849], ["C", 0.0, 0.3333, 0.4849], ["Si", 0.1667, 0.6667, 0.4428], ["Si", 0.3333, 0.0, 0.4428], ["Si", 0.1667, 0.1667, 0.4428], ["Si", 0.3333, 0.5, 0.4428], ["Si", 0.5, 0.8333, 0.4428], ["Si", 0.5, 0.3333, 0.4428], ["Si", 0.6667, 0.6667, 0.4428], ["Si", 0.8333, 0.0, 0.4428], ["Si", 0.6667, 0.1667, 0.4428], ["Si", 0.8333, 0.5, 0.4428], ["Si", 0.0, 0.8333, 0.4428], ["Si", 0.0, 0.3333, 0.4428], ["C", 1.0, 0.5, 0.4289], ["C", 0.1667, 0.8333, 0.4289], ["C", 0.0, 0.0, 0.4289], ["C", 0.1667, 0.3333, 0.4289], ["C", 0.3333, 0.6667, 0.4289], ["C", 0.3333, 0.1667, 0.4289], ["C", 0.5, 0.5, 0.4289], ["C", 0.6667, 0.8333, 0.4289], ["C", 0.5, 1.0, 0.4289], ["C", 0.6667, 0.3333, 0.4289], ["C", 0.8333, 0.6667, 0.4289], ["C", 0.8333, 0.1667, 0.4289], ["Si", 1.0, 0.5, 0.3866], ["Si", 0.1667, 0.8333, 0.3866], ["Si", 0.0, 0.0, 0.3866], ["Si", 0.1667, 0.3333, 0.3866], ["Si", 0.3333, 0.6667, 0.3866], ["Si", 0.3333, 0.1667, 0.3866], ["Si", 0.5, 0.5, 0.3866], ["Si", 0.6667, 0.8333, 0.3866], ["Si", 0.5, 1.0, 0.3866], ["Si", 0.6667, 0.3333, 0.3866], ["Si", 0.8333, 0.6667, 0.3866], ["Si", 0.8333, 0.1667, 0.3866], ["C", 0.1667, 0.6667, 0.3725], ["C", 0.3333, 0.0, 0.3725], ["C", 0.1667, 0.1667, 0.3725], ["C", 0.3333, 0.5, 0.3725], ["C", 0.5, 0.8333, 0.3725], ["C", 0.5, 0.3333, 0.3725], ["C", 0.6667, 0.6667, 0.3725], ["C", 0.8333, 0.0, 0.3725], ["C", 0.6667, 0.1667, 0.3725], ["C", 0.8333, 0.5, 0.3725], ["C", 0.0, 0.8333, 0.3725], ["C", 0.0, 0.3333, 0.3725], ["H", 0.1667, 0.6667, 0.3487], ["H", 0.3333, 0.0, 0.3487], ["H", 0.1667, 0.1667, 0.3487], ["H", 0.3333, 0.5, 0.3487], ["H", 0.5, 0.8333, 0.3487], ["H", 0.5, 0.3333, 0.3487], ["H", 0.6667, 0.6667, 0.3487], ["H", 0.8333, 0.0, 0.3487], ["H", 0.6667, 0.1667, 0.3487], ["H", 0.8333, 0.5, 0.3487], ["H", 0.0, 0.8333, 0.3487], ["H", 0.0, 0.3333, 0.3487], ["Si", 0.0032, 0.5025, 0.9994], ["Si", 0.1632, 0.8322, 0.999], ["Si", 0.001, 0.0006, 1.0], ["Si", 0.1673, 0.3343, 0.9989], ["Si", 0.3334, 0.6676, 0.9998], ["Si", 0.3371, 0.1665, 0.9999], ["Si", 0.4981, 0.5005, 0.0013], ["Si", 0.6653, 0.8318, 0.0007], ["Si", 0.5011, 0.9992, 0.0021], ["Si", 0.6631, 0.3311, 0.0013], ["Si", 0.8295, 0.6644, 0.0], ["Si", 0.8348, 0.1674, 0.0004], ["C", 0.167, 0.669, 0.0139], ["C", 0.3317, 0.998, 0.0136], ["C", 0.1688, 0.1665, 0.0132], ["C", 0.3324, 0.5004, 0.014], ["C", 0.5007, 0.8333, 0.0145], ["C", 0.4988, 0.3336, 0.0145], ["C", 0.666, 0.6661, 0.0146], ["C", 0.8339, 0.9992, 0.0138], ["C", 0.6671, 0.1672, 0.0148], ["C", 0.8324, 0.4989, 0.0131], ["C", 0.9976, 0.8317, 0.0134], ["C", 0.0013, 0.3349, 0.0136], ["Si", 0.1667, 0.6671, 0.0559], ["Si", 0.3323, 0.9991, 0.0561], ["Si", 0.1672, 0.1667, 0.0557], ["Si", 0.3327, 0.5, 0.056], ["Si", 0.5001, 0.8331, 0.0564], ["Si", 0.4993, 0.3332, 0.0565], ["Si", 0.6667, 0.6668, 0.0564], ["Si", 0.8335, 0.9996, 0.056], ["Si", 0.6671, 0.167, 0.0565], ["Si", 0.8332, 0.4997, 0.0559], ["Si", 0.9994, 0.8327, 0.0559], ["Si", 0.0006, 0.334, 0.0557], ["C", 0.1667, 0.5, 0.0701], ["C", 0.3333, 0.8333, 0.0701], ["C", 0.1667, 1.0, 0.0701], ["C", 0.3333, 0.3333, 0.0701], ["C", 0.5, 0.6667, 0.0701], ["C", 0.5, 0.1667, 0.0701], ["C", 0.6667, 0.5, 0.0701], ["C", 0.8333, 0.8333, 0.0701], ["C", 0.6667, 1.0, 0.0701], ["C", 0.8333, 0.3333, 0.0701], ["C", 0.0, 0.6667, 0.0701], ["C", 0.0, 0.1667, 0.0701], ["Si", 0.1667, 0.5, 0.1123], ["Si", 0.3333, 0.8333, 0.1123], ["Si", 0.1667, 1.0, 0.1123], ["Si", 0.3333, 0.3333, 0.1123], ["Si", 0.5, 0.6667, 0.1123], ["Si", 0.5, 0.1667, 0.1123], ["Si", 0.6667, 0.5, 0.1123], ["Si", 0.8333, 0.8333, 0.1123], ["Si", 0.6667, 1.0, 0.1123], ["Si", 0.8333, 0.3333, 0.1123], ["Si", 0.0, 0.6667, 0.1123], ["Si", 0.0, 0.1667, 0.1123], ["C", 0.1667, 0.6667, 0.1264], ["C", 0.3333, 0.0, 0.1264], ["C", 0.1667, 0.1667, 0.1264], ["C", 0.3333, 0.5, 0.1264], ["C", 0.5, 0.8333, 0.1264], ["C", 0.5, 0.3333, 0.1264], ["C", 0.6667, 0.6667, 0.1264], ["C", 0.8333, 0.0, 0.1264], ["C", 0.6667, 0.1667, 0.1264], ["C", 0.8333, 0.5, 0.1264], ["C", 0.0, 0.8333, 0.1264], ["C", 0.0, 0.3333, 0.1264], ["Si", 0.1667, 0.6667, 0.1685], ["Si", 0.3333, 0.0, 0.1685], ["Si", 0.1667, 0.1667, 0.1685], ["Si", 0.3333, 0.5, 0.1685], ["Si", 0.5, 0.8333, 0.1685], ["Si", 0.5, 0.3333, 0.1685], ["Si", 0.6667, 0.6667, 0.1685], ["Si", 0.8333, 0.0, 0.1685], ["Si", 0.6667, 0.1667, 0.1685], ["Si", 0.8333, 0.5, 0.1685], ["Si", 0.0, 0.8333, 0.1685], ["Si", 0.0, 0.3333, 0.1685], ["C", 1.0, 0.5, 0.1824], ["C", 0.1667, 0.8333, 0.1824], ["C", 0.0, 0.0, 0.1824], ["C", 0.1667, 0.3333, 0.1824], ["C", 0.3333, 0.6667, 0.1824], ["C", 0.3333, 0.1667, 0.1824], ["C", 0.5, 0.5, 0.1824], ["C", 0.6667, 0.8333, 0.1824], ["C", 0.5, 1.0, 0.1824], ["C", 0.6667, 0.3333, 0.1824], ["C", 0.8333, 0.6667, 0.1824], ["C", 0.8333, 0.1667, 0.1824], ["Si", 1.0, 0.5, 0.2246], ["Si", 0.1667, 0.8333, 0.2246], ["Si", 0.0, 0.0, 0.2246], ["Si", 0.1667, 0.3333, 0.2246], ["Si", 0.3333, 0.6667, 0.2246], ["Si", 0.3333, 0.1667, 0.2246], ["Si", 0.5, 0.5, 0.2246], ["Si", 0.6667, 0.8333, 0.2246], ["Si", 0.5, 1.0, 0.2246], ["Si", 0.6667, 0.3333, 0.2246], ["Si", 0.8333, 0.6667, 0.2246], ["Si", 0.8333, 0.1667, 0.2246], ["C", 0.1667, 0.6667, 0.2387], ["C", 0.3333, 0.0, 0.2387], ["C", 0.1667, 0.1667, 0.2387], ["C", 0.3333, 0.5, 0.2387], ["C", 0.5, 0.8333, 0.2387], ["C", 0.5, 0.3333, 0.2387], ["C", 0.6667, 0.6667, 0.2387], ["C", 0.8333, 0.0, 0.2387], ["C", 0.6667, 0.1667, 0.2387], ["C", 0.8333, 0.5, 0.2387], ["C", 0.0, 0.8333, 0.2387], ["C", 0.0, 0.3333, 0.2387], ["H", 0.1667, 0.6667, 0.2626], ["H", 0.3333, 0.0, 0.2626], ["H", 0.1667, 0.1667, 0.2626], ["H", 0.3333, 0.5, 0.2626], ["H", 0.5, 0.8333, 0.2626], ["H", 0.5, 0.3333, 0.2626], ["H", 0.6667, 0.6667, 0.2626], ["H", 0.8333, 0.0, 0.2626], ["H", 0.6667, 0.1667, 0.2626], ["H", 0.8333, 0.5, 0.2626], ["H", 0.0, 0.8333, 0.2626], ["H", 0.0, 0.3333, 0.2626], ["O", 0.7561, 0.0366, 0.8219], ["O", 0.5082, 0.5102, 0.9646], ["O", 0.4942, 0.9465, 0.9127], ["O", 0.5209, 0.5626, 0.7765], ["Ta", 0.7797, 0.5876, 0.8295], ["O", 0.418, 0.1399, 0.9019], ["O", 0.6606, 0.8203, 0.9638], ["Sm", 0.2845, 0.2751, 0.6756], ["O", 0.9962, 0.8061, 0.7452], ["O", 0.2887, 0.6307, 0.7589], ["Ta", 0.4168, 0.4028, 0.7999], ["O", 0.5098, 0.0113, 0.6475], ["O", 0.4814, 0.8516, 0.8545], ["O", 0.1562, 0.3413, 0.6479], ["O", 0.2422, 0.8412, 0.8789], ["O", 0.807, 0.8216, 0.9185], ["O", 0.1557, 0.7289, 0.7964], ["Sm", 0.7412, 0.6973, 0.7464], ["O", 0.6987, 0.2164, 0.9189], ["O", 0.5529, 0.4148, 0.8288], ["O", 0.0035, 0.5317, 0.7559], ["Ta", 0.4355, 0.0355, 0.7888], ["O", 0.2493, 0.3558, 0.8891], ["O", 0.0442, 0.4682, 0.9048], ["O", 0.8152, 0.43, 0.8379], ["O", 0.674, 0.3373, 0.6461], ["O", 0.4777, 0.4639, 0.6477], ["O", 0.6445, 0.51, 0.9102], ["O", 0.3587, 0.1666, 0.9625], ["O", 0.2378, 0.361, 0.7732], ["Sm", 0.6187, 0.6733, 0.6709], ["O", 0.5758, 0.1533, 0.752], ["O", 0.8085, 0.8238, 0.7022], ["O", 0.9745, 0.2963, 0.8461], ["O", 0.167, 0.8101, 0.6485], ["Sm", 0.8321, 0.3033, 0.7445], ["O", 0.2061, 0.446, 0.7086], ["O", 0.7482, 0.8684, 0.7777], ["O", 0.7562, 0.1787, 0.701], ["Ta", 0.3374, 0.5079, 0.7393], ["Ta", 0.4474, 0.9826, 0.8752], ["O", 0.4035, 0.232, 0.7777], ["Ta", 0.5196, 0.2785, 0.7343], ["O", 0.9195, 0.1294, 0.7454], ["O", 0.9719, 0.7322, 0.8427], ["O", 0.375, 0.6719, 0.6471], ["O", 0.1482, 0.832, 0.9616], ["O", 0.4847, 0.8984, 0.7867], ["Sm", 0.1798, 0.5971, 0.6734], ["O", 0.1726, 0.3298, 0.9631], ["O", 0.5133, 0.208, 0.6958], ["O", 0.34, 0.4829, 0.8271], ["Sm", 0.8337, 0.459, 0.9301], ["O", 0.0441, 0.072, 0.796], ["O", 0.5059, 0.0067, 0.9652], ["O", 0.7983, 0.6152, 0.7906], ["O", 0.9655, 0.1656, 0.9054], ["Ta", 0.9885, 0.841, 0.933], ["O", 0.6115, 0.1912, 0.8065], ["Ta", 0.5199, 0.1484, 0.9375], ["O", 0.0099, 0.5189, 0.9632], ["O", 0.276, 0.9595, 0.7593], ["Sm", 0.2037, 0.1967, 0.931], ["O", 0.334, 0.9778, 0.8277], ["O", 0.0105, 0.9984, 0.9629], ["O", 0.3348, 0.675, 0.9641], ["Sm", 0.1592, 0.1027, 0.7512], ["Sm", 0.8803, 0.0519, 0.6846], ["O", 0.8297, 0.6799, 0.6503], ["Ta", 0.63, 0.6496, 0.9357], ["O", 0.8191, 0.6619, 0.9625], ["Sm", 0.484, 0.4999, 0.8738], ["Ta", 0.8774, 0.0664, 0.786], ["Ta", 0.1236, 0.7378, 0.7513], ["Sm", 0.206, 0.6894, 0.9293], ["O", 0.987, 0.4931, 0.6476], ["O", 0.9897, 0.6859, 0.9139], ["O", 0.8952, 0.2704, 0.7913], ["Ta", 0.7666, 0.2303, 0.8317], ["O", 0.1032, 0.0755, 0.703], ["O", 0.5024, 0.6574, 0.909], ["O", 0.3292, 0.1466, 0.6461], ["O", 0.8093, 0.168, 0.6469], ["O", 0.6892, 0.8748, 0.6479], ["Sm", 0.5785, 0.7938, 0.8166], ["Ta", 0.1631, 0.7709, 0.8391], ["O", 0.0022, 0.0035, 0.6483], ["O", 0.1612, 0.6004, 0.8448], ["Ta", 0.6436, 0.1772, 0.6677], ["O", 0.6939, 0.4456, 0.7348], ["O", 0.1063, 0.9829, 0.908], ["Ta", 0.0626, 0.3316, 0.8839], ["O", 0.6461, 0.321, 0.9642], ["O", 0.5169, 0.6203, 0.7189], ["O", 0.677, 0.6794, 0.8451], ["Sm", 0.0291, 0.8446, 0.6811], ["O", 0.8314, 0.1606, 0.9647], ["Sm", 0.1281, 0.4879, 0.7999], ["O", 0.6415, 0.1431, 0.8634], ["O", 0.3627, 0.3177, 0.7266], ["O", 0.163, 0.7406, 0.7106], ["Sm", 0.7426, 0.0132, 0.9288]]}, "definitions": "The barrier for holes is the channel's valence edge less the insulator's, and that for electrons is the insulator's conduction edge less the channel's. By our own rule, the glass's valence edge passes over one filled level for every 20 anions, which in oxides usually puts it 0.2 to 0.7 eV under the highest, and with nitrogen can put it further. Its conduction edge passes over up to as many empty levels that are spread over fewer than ten atoms.", "run_times": ["r²SCAN and HSE06 on the channel's crystal in our DFT code (8 atoms): 8 s on 16 vCPUs (Intel Xeon).", "melt, quench and vibrations of the glass with PET-MAD, 6 runs (96 atoms): 1,898 to 2,671 s each on 4 vCPUs (AMD EPYC, Intel Xeon).", "r²SCAN relaxation of the glass in our DFT code, 6 runs (96 atoms): 141 to 667 s each on 16 vCPUs (AMD EPYC, Intel Xeon).", "levels of the glass in our DFT code, once with HSE06 and twice with dielectric-dependent PBE0, 6 runs (96 atoms): 195 to 432 s each on 16 vCPUs (AMD EPYC, Intel Xeon).", "melt and quench of the insulator on the channel with PET-MAD, 10 runs (270 atoms): 697 to 2,764 s each on 16 vCPUs (AMD EPYC, Intel Xeon).", "r²SCAN relaxation of the stack in our DFT code, 10 runs (366 atoms): 215 to 384 s each on 16 vCPUs (AMD EPYC, Intel Xeon)."]}